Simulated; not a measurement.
{"formula": "ScMgZn2", "space_group": "Fm-3m", "property": "relaxed structure and formation energy", "method": {"name": "r²SCAN", "program": "dft", "known_error": "On alloys and other crystals with few anions or none in our tests, it missed measured formation enthalpies by 0.05 eV per atom and volumes by 1.5% on average. Its competing phases and elements may have used one too. Put on one zero, their energies agreed within 0.13 meV per atom in nine of ten, but about one magnetic run in fifty ended in another state."}, "notes": ["A learned potential took the relaxation's first steps, and DFT finished it. No distortion of lower symmetry was looked for, except any that an order of spins or orbitals brings, so the crystal may be unstable against one.", "The hull is built from a list of measured and predicted phases of these elements, in the same method. Most of those were relaxed by a learned potential and then loosely by DFT, which in a few left the potential's cell as it was.", "In our tests the cohesive energies of 22 transition metals missed by 0.4 eV per atom on average, and a compound carries its elements' errors in proportion.", "The states at the Fermi level are averaged over about 0.1 eV.", "The formation energy is relative to hcp Sc (ferromagnetic in r²SCAN, unlike the real metal; the moments lower that metal by about 40 meV per Sc atom), hcp Mg and hcp Zn.", "Our list of phases has no other structure of this formula, so none was compared.", "The relaxed crystal is itself among the listed phases, one from the Materials Project."], "values": {"formation_energy_eV_per_atom": -0.33, "energy_above_hull_meV_per_atom": 0, "cohesive_energy_eV_per_atom": 2.5, "band_gap_eV": 0.0, "states_at_fermi_level_per_eV_per_atom": 0.33, "unenhanced_sommerfeld_coefficient_mJ_per_K2_per_mol_of_atoms": 0.77, "density_g_per_cm3": 4.76, "volume_Å3_per_atom": 17.46, "magnetic_order": "none", "dimensions_of_bonding": 3, "is_polar": false, "nearest_neighbours_Å": {"Mg–Zn": 2.83, "Sc–Zn": 2.83}, "neighbours": {"Sc": "8 Zn at 2.83 Å and 6 Mg at 3.27 Å", "Mg": "8 Zn at 2.83 Å and 6 Sc at 3.27 Å", "Zn": "4 Sc at 2.83 Å, 4 Mg at 2.83 Å and 6 Zn at 3.27 Å"}, "lowest_mixture_of_other_formulas": [{"formula": "ScZn2", "space_group": "P6/mmm", "share_of_atoms": 0.75, "formation_energy_eV_per_atom": -0.407, "structure_is_by_analogy": true}, {"formula": "Mg", "share_of_atoms": 0.25}], "energy_above_that_mixture_meV_per_atom": -25}, "structure": {"cell": {"a": 6.537}, "sites": [["Sc", "4a", 0, 0, 0], ["Mg", "4b", 0.5, 0.5, 0.5], ["Zn", "8c", 0.25, 0.25, 0.25]], "relaxed_in": "r²SCAN", "before_relaxation": {"source": "a calculated one from the Open Quantum Materials Database", "space_group": "Fm-3m", "cell": {"a": 6.57}, "sites": [["Sc", "4a", 0, 0, 0], ["Mg", "4b", 0.5, 0.5, 0.5], ["Zn", "8c", 0.25, 0.25, 0.25]]}}, "notes_on_the_results": {"notes": ["No lower state came from starting with parallel or opposed spins."]}, "run_times": {"relaxation_and_ground_state": ["The learned potential PET-MAD, first guess at the structure, which DFT may not use (4 atoms): 10 s on 4 vCPUs (AMD EPYC).", "r²SCAN single point, 7 runs: from 5 s (4 atoms, 8×8×8 k-mesh, light settings) to 10 s (8 atoms, 256 k-points, spin-polarised, light settings) on 4 vCPUs (AMD EPYC), summing to 49 s.", "r²SCAN relaxation, 2 runs (4 atoms, 4 steps): 7 s (8×8×8 k-mesh) and 12 s (15×15×15 k-mesh) on 4 vCPUs (AMD EPYC).", "r²SCAN single point with band energies (4 atoms, 9×9×9 k-mesh, bands at 108 k-points): 7 s on 4 vCPUs (AMD EPYC).", "Together these used 5.7 vCPU-minutes."]}}